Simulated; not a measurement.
{"formula": "Cr0.75V0.25B", "space_group": "Cmcm", "property": "random alloy", "of": {"alloy": "Cr1-xVxB", "x": 0.25}, "method": {"name": "r²SCAN on a special quasirandom cell of 64 atoms, at 0 K and without the entropy of mixing", "program": "The DFT code, and icet 4.0 for the arrangement", "known_error": "We have no test on such alloys, and in our tests on eight alloys of two metals, the mixing energy missed the measured or fitted one by 17 meV per atom on average, and by 48 in Cu–Au."}, "notes": ["The cell's spins were started in the antiferromagnetic order that was found for CrB. No other start was tried, so a lower state may exist, and a real alloy's spins may be disordered. The mixing energy is taken from each end member's own lowest state, which for VB has no moments.", "In our tests on metals, r²SCAN made strong magnets' moments 14% too large on average, and gave moments to many that have no magnetic order, which can also shift a mixing energy.", "The distances are means over each shared site's 7 nearest atoms.", "The formation energy is relative to antiferromagnetic bcc Cr, bcc V and α-rhombohedral B.", "r²SCAN puts the magnetic metals Cr, Fe and Co too low in energy beside many of their compounds, so one that has been made can seem unstable, most of all where that element is among its competing phases. In our tests, the formation energies of CoSb, Co₂P, Zr₂Co, HfCo₂, FeGe, FeSi and Cr₃Si lay about 0.1 to 0.2 eV per atom above measured ones, but those of Pt's alloys with Cr or Fe (CrPt₃, FePt, FePt₃ and Fe₃Pt) lay about as far below."], "caution": "Some of these results are doubtful; see the notes after them.", "structure": {"cell": {"a": 2.939, "b": 7.85, "c": 2.918}, "sites": [[{"Cr": 0.75, "V": 0.25}, "4c", 0, 0.1461, 0.25], ["B", "4c", 0, 0.4357, 0.25]], "relaxed_in": "r²SCAN", "starting_structure": "one between the relaxed CrB and VB, both begun in the structure of CrB, which is a measured one from the Crystallography Open Database"}, "values": {"mixing_energy_meV_per_atom": 2.0, "interaction_parameter_eV_per_shared_site": 0.021, "formation_energy_eV_per_atom": -0.54, "net_spin_moment_μB_per_atom": null, "mean_sizes_of_spin_moments_in_atomic_spheres_μB": {"Cr": 0.32}, "density_g_per_cm3": 6.17, "volume_Å3_per_atom": 8.41, "volume_above_vegards_law_percent": -0.3, "mean_nearest_neighbour_distances_Å": {"Cr–B": 2.19, "V–B": 2.21}}, "ground_state": {"method": "r²SCAN", "program": "dft", "energy_above_hull_meV_per_atom": 7}, "notes_on_the_results": {"notes": ["Those differ slightly, which adds to the error of any difference between the runs, and can by itself fail a check.", "Among measured and predicted phases the hull is of CrB (I4_1/amd) and VB (Cmcm), and lies 5 meV per atom below the end members in this structure, from which the mixing energy is taken.", "The mixing energy takes the end members on the cell's own k-points, and would be 1.9 meV per atom with them on their usual meshes. In our tests on small cells of metals, the k-points left errors of up to 4 meV per atom in the mixing energy.", "Of its spins, 4 of the 14 on Cr ended reversed.", "The cell's net moment of 0.01 μB per atom doesn't count as a value, since it depends on how this one arrangement shares the atoms between the two directions of spin.", "The structure is the supercell's average, in CrB's symmetry, and the atoms lie up to 0.05 Å from its sites. A learned potential took the relaxation's first steps, and DFT finished it."]}, "run_times": {"this_property": ["r²SCAN single point, 16 runs: from 6 s (4 atoms, 270 k-points, spin-polarised) to 18 s (8 atoms, 640 k-points, spin-polarised, light settings) on 4 vCPUs (AMD EPYC), summing to 2.9 min.", "r²SCAN single point, 8 runs (8 atoms, spin-polarised): from 5 s (720 k-points, light settings) to 24 s (3,456 k-points) on 16 vCPUs, summing to 79 s.", "r²SCAN relaxation, 2 runs (4 atoms, 1,200 k-points): 9 s (6 steps) and 20 s (9 steps) on 4 vCPUs (AMD EPYC).", "r²SCAN relaxation, 6 runs: from 9 s (4 atoms, 6,912 k-points, 7 steps) to 35 s (8 atoms, 486 k-points, spin-polarised, 9 steps) on 16 vCPUs, summing to 2.0 min.", "r²SCAN single point with band energies (8 atoms, 3,456 k-points, bands at 873 k-points, spin-polarised): 27 s on 16 vCPUs (AMD EPYC).", "The learned potential PET-OMat, first guess at the structure, which DFT may not use (4 atoms): 13 s on 4 vCPUs (AMD EPYC).", "r²SCAN single point, 11 runs: from 8 s (4 atoms, 240 k-points, spin-polarised) to 40 s (4 atoms, 2,880 k-points) on 4 vCPUs (Intel Xeon), summing to 2.5 min.", "r²SCAN single point, 4 runs (spin-polarised): from 5 s (8 atoms, 640 k-points, light settings) to 16 min (64 atoms, 180 k-points) on 16 vCPUs, summing to 17 min.", "r²SCAN relaxation (4 atoms, 1,056 k-points, 6 steps): 15 s on 4 vCPUs (Intel Xeon).", "r²SCAN relaxation (4 atoms, 5,760 k-points, 5 steps): 16 s on 16 vCPUs (Intel Xeon).", "r²SCAN single point with band energies (4 atoms, 1,200 k-points, bands at 876 k-points): 14 s on 4 vCPUs (Intel Xeon).", "The learned potential PET-OMat, relaxations of the shaken end members, with the choice of their supercell (64 atoms): 28 s on 4 vCPUs (AMD EPYC).", "icet and the learned potential PET-OMat, search for a special quasirandom structure, and its relaxation to start DFT from (64 atoms): 40 s on 4 vCPUs (AMD EPYC).", "r²SCAN relaxation, with its SCF unconverged (64 atoms, 100 k-points, spin-polarised): 49 min on 16 vCPUs (AMD EPYC).", "r²SCAN relaxation (64 atoms, 100 k-points, spin-polarised, 5 steps): 1.8 h on 32 vCPUs (AMD EPYC).", "Together these used 76 vCPU-hours.", "Its runs, timed or not, include those on its pure end members."]}}